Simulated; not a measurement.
{"formula": "Co3(C2O4)(SeO3)2", "space_group": "C2/m", "property": "electric field gradients and quadrupole couplings", "method": {"name": "r²SCAN+U (U = 2.3 eV on Co)", "program": "dft", "known_error": "In our tests on 74 crystals, none a known magnet or with a U, 83 quadrupole couplings lay typically 10% from the measured ones, but small ones can be far off, and in four salts with nearly degenerate d orbitals Fe's Mössbauer splittings were mostly 1.6 to 3 times too large."}, "notes": ["The gradients are for atoms at rest. Vzz is the tensor's principal value of largest size. A coupling is the size of eQVzz/h, for the isotope's tabulated quadrupole moment Q (Stone, IAEA, INDC(NDS)-0833, 2021). A site's number counts its element's sites in the structure's order.", "The gradients are those of the magnetic state, whose order, uneven filling of the orbitals or slight distortion can give a site a gradient or an asymmetry that the structure's symmetry forbids. Where it makes a site's atoms differ, the largest is given. An NQR line leaves out the hyperfine field of that order, which would split it.", "The remaining notes are on the crystal's structure and ground state.", "In our tests on oxides, the gap in r²SCAN with a U missed measured ones by 0.5 eV on average, and was about as often too wide as too narrow.", "r²SCAN+U can choose the wrong magnetic order, or give one to a crystal that really has none."], "caution": "Some of these results are doubtful; see the notes after them.", "structure": {"cell": {"a": 9.212, "b": 6.532, "c": 7.818, "beta": 117.24}, "sites": [["Co", "2a", 0, 0, 0], ["Co", "4i", 0.3085, 0, 0.8186], ["C", "4i", 0.043, 0, 0.4345], ["Se", "4i", 0.3414, 0, 0.2575], ["O", "4i", 0.0508, 0, 0.7444], ["O", "4i", 0.1953, 0, 0.5161], ["O", "4i", 0.4418, 0, 0.1219], ["O", "8j", 0.197, 0.1882, 0.1527]], "relaxed_in": "r²SCAN+U (U = 2.3 eV on Co)", "starting_structure": "a calculated one from the Materials Project"}, "values": {"sites": {"Co1": {"Vzz_1e21_V_per_m2": 11.5, "asymmetry": 0.09, "Vzz_axis": "at 65° to its shortest bond (to O)", "isotope": "59Co", "quadrupole_coupling_size_MHz": 117, "highest_NQR_line_MHz": 25.1}, "Co2": {"Vzz_1e21_V_per_m2": -9.56, "asymmetry": 0.12, "Vzz_axis": "at 88° to its shortest bond (to O)", "isotope": "59Co", "quadrupole_coupling_size_MHz": 97.1, "highest_NQR_line_MHz": 20.8}, "C": {"Vzz_1e21_V_per_m2": 3.45, "asymmetry": 0.32}, "Se": {"Vzz_1e21_V_per_m2": -35.1, "asymmetry": 0.01}, "O1": {"Vzz_1e21_V_per_m2": -10.6, "asymmetry": 0.86, "isotope": "17O", "quadrupole_coupling_size_MHz": 6.56, "highest_NQR_line_MHz": 1.78}, "O2": {"Vzz_1e21_V_per_m2": -11.8, "asymmetry": 0.53, "isotope": "17O", "quadrupole_coupling_size_MHz": 7.29, "highest_NQR_line_MHz": 2.08}, "O3": {"Vzz_1e21_V_per_m2": 13.2, "asymmetry": 0.26, "isotope": "17O", "quadrupole_coupling_size_MHz": 8.15, "highest_NQR_line_MHz": 2.41}, "O4": {"Vzz_1e21_V_per_m2": 14.5, "asymmetry": 0.46, "isotope": "17O", "quadrupole_coupling_size_MHz": 8.97, "highest_NQR_line_MHz": 2.59}}}, "ground_state": {"method": "r²SCAN+U", "program": "dft", "energy_above_hull_meV_per_atom": 102, "magnetic_order": "antiferromagnetic"}, "notes_on_the_results": {"notes": ["By Löwdin's projections, Co1's d orbitals hold 7.20 electrons, and dxy + dx²−y² − (dxz + dyz)/2 − dz² is +0.38, with z along the axis of Vzz; Co2's d orbitals hold 7.21 electrons, and dxy + dx²−y² − (dxz + dyz)/2 − dz² is −0.32, with z along the axis of Vzz. These counts move charge from anions to cations, so they compare only between sites with like neighbours, and to about 0.03 electron. A positive imbalance makes Vzz more positive, but uneven p orbitals, which aren't counted, often outweigh it.", "Where the asymmetry is near 1, Vzz's sign and axis say little.", "The remaining notes are on the crystal's structure and ground state.", "The electrons with a U may settle in several states, and this is the lowest that a search found in this cell."]}, "run_times": {"this_property": ["r²SCAN+U single point with electric field gradients (34 atoms, 96 k-points, spin-polarised): 99 s on 16 vCPUs (AMD EPYC).", "r²SCAN+U single point (34 atoms, 96 k-points, spin-polarised): 2.2 min on 16 vCPUs (AMD EPYC).", "Together these used 61 vCPU-minutes."]}}